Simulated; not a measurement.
{"formula": "C6H4ClIO", "space_group": "P2_1/c", "property": "band gap", "method": {"name": "HSE06, without phonons or spin–orbit coupling, but for the values that name the coupling", "program": "dft", "known_error": "In our tests on crystals of molecules or rare-gas atoms, HSE06's gap was 2 to 4.6 eV narrower than our G₀W₀'s and 3.8 narrower than one measured band gap, though 0.3 above one edge of absorption."}, "notes": ["The change that spin–orbit coupling makes to the gap is from HSE06 made self-consistent with it.", "Coordinates of k are in the reciprocal axes of the conventional cell."], "structure": {"cell": {"a": 11.104, "b": 4.177, "c": 15.794, "beta": 107.08}, "sites": [["C", "4e", 0.1416, 0.1134, 0.1397], ["C", "4e", 0.1628, 0.5096, 0.7246], ["C", "4e", 0.2298, 0.0605, 0.0942], ["C", "4e", 0.2704, 0.6862, 0.7648], ["C", "4e", 0.339, 0.6134, 0.6344], ["C", "4e", 0.3578, 0.737, 0.7191], ["H", "4e", 0.0207, 0.2183, 0.2469], ["H", "4e", 0.0566, 0.2482, 0.1089], ["H", "4e", 0.286, 0.7199, 0.3311], ["H", "4e", 0.4422, 0.6264, 0.2495], ["O", "4e", 0.0764, 0.0336, 0.2707], ["I", "4e", 0.1889, 0.2403, 0.9653], ["Cl", "4e", 0.454, 0.6785, 0.5825]], "relaxed_in": "r²SCAN+rVV10", "starting_structure": "a measured one from the Crystallography Open Database"}, "values": {"band_gap_eV": 4.29, "gap_type": "indirect, but nearly direct", "valence_top_at": "zone-boundary point k = (0.5, 0, 0)", "conduction_bottom_at": "Γ", "least_direct_gap_eV": 4.31, "least_direct_gap_at": "Γ", "band_gap_with_spin_orbit_eV": 4.25, "least_direct_gap_with_spin_orbit_eV": 4.27}, "ground_state": {"method": "r²SCAN+rVV10", "program": "dft", "energy_above_hull_meV_per_atom": 264, "band_gap_eV": 3.5, "band_gap_with_spin_orbit_eV": 3.47, "magnetic_order": "none"}, "notes_on_the_results": {"notes": ["At their nearest, the two edges' k-points lie 0.30 Å⁻¹ apart.", "The remaining notes are on the crystal's structure and ground state.", "Its volume ends 5% smaller than in the measured structure from which it began. The calculation leaves out thermal and zero-point expansion."]}, "run_times": {"this_property": ["HSE06 single point with band energies (52 atoms, 15 k-points, bands at 1 k-point): 2.6 min on 32 vCPUs (AMD EPYC).", "HSE06 single point with band energies (52 atoms, 6 k-points, bands at 1 k-point): 98 s on 16 vCPUs (AMD EPYC).", "HSE06+SOC single point with band energies (52 atoms, 6 k-points, bands at 1 k-point): 13 min on 32 vCPUs (AMD EPYC).", "Together these used 9.0 vCPU-hours."]}}